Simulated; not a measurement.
{"formula": "ScTaO4", "space_group": "P2/c", "property": "point defect", "of": {"defect": "Sc on Ta's site"}, "method": {"name": "HSE06 supercell at one k-point, with the atoms relaxed from where r²SCAN left them after a search in PBEsol, and corrected for its size, with r²SCAN's changes of energy in a larger supercell of 240 atoms", "program": "VASP 6.6.1, with our DFT code for the band gap and the permittivities, and pydefect 0.10.1 for the correction", "known_error": "This sort of defect wasn't checked systematically, but donors' levels deeper than 0.1 eV were 0.3 eV from measured ones on average, and anion vacancies' 0.5 eV; it binds localised holes less deeply than our study in r²SCAN, by up to 2 eV in the widest gaps; those tests had no larger supercell and no relaxation in the hybrid."}, "notes": ["Charges from +4 to −2 were calculated, in a supercell of 96 atoms whose images lie 11.2 Å apart. There, at one mean-value k-point, away from Γ, VASP relaxed 53 defect structures with PBEsol, and then, with r²SCAN, the best at each charge that the defect held. A relaxation stops, often at its first step in the second functional, once it is predicted to gain under 4 meV more in the first or 8 meV in the second, and that gain is counted. One that runs out of steps may have up to 50 meV left. The size correction (after Kumagai and Oba) uses a static permittivity of 19 to 28 by axis.", "Where Sc has a partly filled d or f shell, its levels are less sure, since its starting structures and spins are r²SCAN's, and a hybrid too can misplace such a shell.", "The remaining notes are on the crystal's structure and ground state.", "In a wide-gap oxide of Ti, V, Nb, Ta, Mo or W, the gap in r²SCAN is typically 0 to 15% below the measured edge of absorption, by our tests."], "caution": "Some of these results are doubtful; see the notes after them.", "structure": {"cell": {"a": 4.806, "b": 5.69, "c": 5.111, "beta": 91.41}, "sites": [["Sc", "2e", 0, 0.177, 0.25], ["Ta", "2f", 0.5, 0.6777, 0.25], ["O", "4g", 0.2358, 0.1159, 0.5944], ["O", "4g", 0.2824, 0.3932, 0.0646]], "relaxed_in": "r²SCAN", "starting_structure": "a calculated one from the Materials Project"}, "values": {"host_band_gap_eV": 5.82, "stable_charges": [3, 2, 0, -1, -2], "further_charges_may_be_stable": true, "transition_levels": [{"charges": "+3/+2", "above_valence_band_eV": 0.48, "below_conduction_band_eV": 5.34}, {"charges": "+2/0", "above_valence_band_eV": 1.09, "below_conduction_band_eV": 4.73}, {"charges": "0/-1", "above_valence_band_eV": 1.23, "below_conduction_band_eV": 4.59}, {"charges": "-1/-2", "above_valence_band_eV": 1.34, "below_conduction_band_eV": 4.48}]}, "ground_state": {"method": "r²SCAN", "program": "our DFT code", "energy_above_hull_meV_per_atom": 0, "magnetic_order": "none"}, "notes_on_the_results": {"notes": ["VASP then relaxed the perfect cell and eight of the defect's structures in HSE06, on the same lattice. The perfect cell's atoms moved by up to 0.01 Å, which gained 0.06 eV, and the defect's structures were given the same moves beforehand. The valence-band top is the perfect cell's highest level, moved by r²SCAN's step from its k-point to the true top. The gap of 5.82 eV is HSE06's by our DFT code on r²SCAN's structure, plus the 0.02 eV by which relaxing widened it at the cell's k-point. These values leave out spin–orbit coupling, which hardly changes the ground state's gap.", "With r²SCAN, VASP also relaxed the states that are stable or nearly so in a larger supercell, of 240 atoms whose images lie 15.4 Å apart, and corrected them likewise. That changed their energies by +0.08 eV at +3, +0.04 eV at +2, −0.05 eV at 0, 0.00 eV at −1 and +0.02 eV at −2. HSE06 wasn't run in that cell, and its energies at those charges are given the same changes.", "As the Fermi level rises through the gap, the defect's charge goes from +3 to +2, then 0, then −1, then −2. (+3/+2) lies 0.48 eV above the valence-band top and 5.34 eV below the conduction-band bottom. (+2/0) lies 1.09 eV above the valence-band top and 4.73 eV below the conduction-band bottom. It takes more than one electron at once (negative U), and there the charge +1 lies 0.30 eV higher. (0/−1) lies 1.23 eV above the valence-band top and 4.59 eV below the conduction-band bottom. (−1/−2) lies 1.34 eV above the valence-band top and 4.48 eV below the conduction-band bottom.", "Counting from the valence-band top, the study from r²SCAN's energies, in HSE06's gap of 5.80 eV on r²SCAN's structure, has (+3/+2) at 0.55 eV; (+2/−1) unsettled at 0.93 eV; (−1/−2) at 1.52 eV. That study's energy at a charge of −1 isn't plain r²SCAN's, whose self-interaction tends to spread a carrier. The trapped hole's energy is taken from its orbital, as calculated in the same structure without that carrier.", "At a charge of −2, it has 6 O at 2.01 to 2.22 Å, where Ta had 6 O at 1.89 to 2.13 Å. At a charge of −1, with one unpaired electron and 81% of the atoms' spin on one O, it has 6 O at 1.98 to 2.19 Å, where Ta had 6 O at 1.89 to 2.13 Å. At a charge of 0, it has 6 O at 1.93 to 2.32 Å, where Ta had 6 O at 1.89 to 2.13 Å, and lies 0.3 Å off the site, and one O atom has moved 1.1 Å off its site. At a charge of +2, it has 6 O at 1.96 to 2.26 Å, where Ta had 6 O at 1.89 to 2.13 Å, and lies 0.4 Å off the site, and one O atom has moved 1.7 Å off its site. At a charge of +3, with one unpaired electron and 76% of the atoms' spin on one O, it has 6 O at 1.96 to 2.26 Å, where Ta had 6 O at 1.89 to 2.13 Å, and lies 0.4 Å off the site, and one O atom has moved 1.7 Å off its site.", "At a charge of +4 the run of a structure that isn't among the stable ones in r²SCAN didn't finish soundly, and is left out.", "The defect's own relaxation in HSE06 gained 0.10 eV at +3, 0.09 eV at +2, 0.07 eV at +1, 0.02 eV at 0, 0.41 eV at −1 and 0.01 eV at −2. With self-interaction taken out, the study in r²SCAN traps a hole 1.52 eV from the valence-band top, at a charge of −1. Methods can differ by half an eV or more on such a carrier, even on one structure.", "The following capture's numbers are only for information, and aren't settled, since one of its two states isn't counted as stable. At a charge of +2 the defect can capture an electron from the conduction-band bottom, which frees 4.43 eV. The atoms then rearrange, by 13.7 amu^½ Å in mass-weighted distance, and give 3.54 eV to phonons, so the emission peaks at 0.89 eV. Of that relaxation, 0.29 eV is the correction for the cell's size, mostly for the ions' polarisation beyond it. The motion and its forces are only those within the cell. An atom moves by 1.5 Å or more, so that distance is too long if a like site lies nearer. By the forces that set off that motion, the phonons' mean energy is 49 meV, and so the Huang–Rhys factor is 73. That makes the band 0.98 eV wide at half its height in the cold, and 1.14 eV at 300 K. The two states' parabolas cross 0.06 eV up, which is the classical barrier to capture without light. Any error in HSE06's gap passes into these energies. This capture is at the level (+2/+1), 1.40 eV above the valence-band top and 4.43 eV below the conduction-band bottom. That isn't among the levels above, since the state at a charge of +1 misses being stable by 0.30 eV where it comes nearest. In that state, with one unpaired electron and 75% of the atoms' spin on two O, it has 5 O at 1.92 to 2.23 Å, where Ta had 6 O at 1.89 to 2.13 Å (of which 1 O is now 2.41 Å away), and lies 0.3 Å off the site, and one O atom has moved 1.5 Å off its site.", "This Sc has no valence electron left to give once the defect's charge is −2, so at 0 and +2 the further holes are on the host's atoms, some of which may have formed a new bond. Only the nearest neighbours are listed, so longer bonds may be left out.", "The charge −1 is stable by only 0.06 eV, which is within this method's error, so it may not be stable at all. In the study in r²SCAN, the last hole at a charge of +3 is bound hardly more deeply, if at all, than one that traps itself in the perfect crystal, which gains 0.59 eV with its self-interaction avoided. So it may belong or pass to the host, and that charge may not be stable. In such a compound of Ta, HSE06's gap may be too wide as well as too narrow, and the levels' depths err with it.", "The remaining notes are on the crystal's structure and ground state.", "Learned potentials relaxed some other structures of this formula and put them higher, and DFT didn't calculate them, so one may still be lower."]}, "run_times": {"this_property": ["Our DFT code, r²SCAN single point (12 atoms, 72 k-points): 14 s on 4 vCPUs (AMD EPYC 7R43).", "Our DFT code, HSE06 single point with band energies (12 atoms, 40 k-points, bands at 13 k-points): 68 s on 16 vCPUs (AMD EPYC).", "Our DFT code, r²SCAN single point with band energies (12 atoms, 144 k-points, bands at 4 k-points): 10 s on 4 vCPUs (AMD EPYC).", "Our DFT code, r²SCAN DFPT Γ-point phonons, permittivity and Born charges with their ground state (12 atoms, 72 k-points, further k-points of its own for the field's response): 18 s on 16 vCPUs (AMD EPYC).", "pydefect, finite-size charge corrections, 66 runs: 2 to 9 s each on 4 vCPUs, summing to 3.0 min.", "Its runs, timed or not, include those on the perfect crystal, and the semilocal search for the defect's structures."]}}